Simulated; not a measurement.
{"formula": "Co2FeSi", "space_group": "Fm-3m", "property": "dilute substitutional solute", "of": {"solute": "Ga"}, "method": {"name": "r²SCAN supercell, relaxed in a fixed cell and corrected for its strain", "program": "dft", "known_error": "In pure non-magnetic metals, plain r²SCAN missed 22 measured heats of solution by 0.13 eV on average and up to 0.5, 32 changes of volume by 0.6 Å³ and up to 3.8, with transition metals' the worst, and 18 bindings with a vacancy by 0.07 eV and up to 0.2, and all three heats at saturation were 0.3 to 0.7 eV too high; no compound was checked; no magnet was checked in this functional."}, "notes": ["One atom of Ga took the place of one of Si or Fe or Co in a ferromagnetic supercell of 64 atoms that repeats every 9.7 Å, and the atoms were relaxed in the fixed cell. Each of three unlike sites was calculated.", "The remaining notes are on the crystal's structure and ground state.", "r²SCAN can give a metal moments that are too large, or that the real one lacks, and can choose the wrong order."], "structure": {"cell": {"a": 5.6}, "sites": [["Co", "8c", 0.25, 0.25, 0.25], ["Fe", "4a", 0, 0, 0], ["Si", "4b", 0.5, 0.5, 0.5]], "relaxed_in": "r²SCAN", "starting_structure": "a calculated one from the Materials Project"}, "values": {"replaces": "Si", "heat_of_solution_from_its_element_eV": -0.86, "chemical_potential_of_the_replaced_atom_for_that_heat_from_its_element_eV": -1.23, "heat_of_solution_at_saturation_eV": -0.07, "change_of_volume_Å3_per_solute_atom": 1.7}, "ground_state": {"method": "r²SCAN", "program": "dft", "energy_above_hull_meV_per_atom": 0, "magnetic_order": "ferromagnetic"}, "notes_on_the_results": {"notes": ["Its heat of solution on Si is −0.86 eV, counted from α-Ga (space group Cmce), so dissolving it gives off heat. That is for the growth of the host that favours the solute most, with a chemical potential, counted from the element at 0 K, of −1.23 eV for Si, in equilibrium with elemental Co and solid Fe₃Co₄ from Alexandria. The heat would be −0.27 eV on Fe and 2.14 eV on Co, in the growth that favours each. So those differences needn't be site preferences. The Ga prefers the site of Si to that of Fe by 0.83 eV where the host is grown poorest in Si, and the site of Si to that of Fe by 0.29 eV where it is poorest in Fe or Co. At saturation the heat on Si is −0.07 eV, with chemical potentials, counted from the elements at 0 K, of −0.10 eV for Ga and −0.54 eV for Si, in equilibrium with solid Fe₄Co₈GaSi₃ from the Materials Project. With little or no cost even then, it may dissolve far beyond the dilute limit, or form a compound that isn't listed.", "With the Ga on Si, relaxing moves the nearest atoms: 8 Co by 0.04 Å outwards; 6 Fe by 0.01 Å inwards. The Ga stays on the site, and as nearest neighbours has 8 Co at 2.46 Å and 6 Fe at 2.79 Å. By the cell's stress and the host's bulk modulus, each atom of Ga would swell the crystal by 1.7 Å³, or 16% of a mean atom's volume. The Ga has next to no moment. It changes the crystal's net moment by −0.75 μB.", "On Fe the Ga would change the volume by +0.1 Å³, and has 8 Co at 2.45 Å and 6 Si at 2.81 Å. On Co it would change the volume by +5.8 Å³, and has 4 Fe at 2.46 Å, 4 Si at 2.53 Å and 6 Co at 2.78 Å.", "No site between the atoms was calculated. Each cell was relaxed again after the Ga had been pushed 0.3 Å off its place, so that no symmetry could hold it. That gained no more than 0.02 eV. A lower form may still have been missed. Zero-point motion and the entropy of vibrations are left out."]}, "run_times": {"this_property": ["Choice of a supercell: 3 s on 16 vCPUs (AMD EPYC).", "r²SCAN single point, 3 runs (4 atoms, 3,456 k-points, spin-polarised): 11 to 13 s each on 4 vCPUs (AMD EPYC), summing to 36 s.", "r²SCAN single point, 3 runs (64 atoms, 6×6×6 k-mesh, spin-polarised): 75 s to 1.9 min each on 16 vCPUs (AMD EPYC), summing to 4.6 min.", "r²SCAN relaxation in a fixed cell, 9 runs (64 atoms, 3×3×3 k-mesh, spin-polarised): from 22 s (3 steps) to 3.4 min (4 steps) on 16 vCPUs (AMD EPYC), summing to 13 min.", "Together these used 4.8 vCPU-hours.", "Its runs, timed or not, include those on the perfect crystal, but not any shared ones behind its elements' energies and its competing phases."]}}